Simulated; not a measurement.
{"formula": "YbPt4Hg", "space_group": "F-43m", "property": "optical response and colour of a metal", "method": {"name": "r²SCAN", "program": "dft", "known_error": "In our tests on 21 metals, its reflectance near 633 nm missed the measured one by 4 percentage points in the median, but by 19 to 28 in copper, TiN and AuAl₂, and in an earlier test by 38 in VN."}, "notes": ["The spectrum is that of independent particles, without local fields or spin–orbit coupling. The free electrons' damping isn't calculated, but taken as 0.1 eV. The transitions between bands are smeared by 0.1 eV, and their lifetimes, which would smooth peaks and dips, are left out.", "A reflectance is a flat surface's at normal incidence, and the colour is that of its mirror reflection in daylight. They and ε are means over polarisations. The film is free-standing and has that mean ε, and the sunlight is AM1.5G. The sphere is far smaller than the wavelength, and a value for a range is a mean over photon energy. The dip is the lowest clear local minimum from 390 to 750 nm, and its place is only rough.", "These are the figures of the magnetic order that is given, and can change much with that order. The plasma energy and colour can be far off if the moments are false. Correlation, which makes the electrons of a narrow f band heavier, is left out, so the real plasma energies are probably lower. r²SCAN misplaces the f levels of Yb, so the transitions from or to them are unreliable.", "The lowest plasmon is taken as the first energy at which ε₁ rises through zero with an ε₂ under 2, or under 5 if that zero is sharp.", "The remaining notes are on the crystal's structure and ground state.", "r²SCAN binds trivalent Yb too weakly, by about 0.6 eV for each Yb atom beyond its usual error, and divalent YbCl₂ by 0.4, in our tests against measurement. It also puts Yb's filled 4f levels too high, which narrows the gap of a compound of divalent Yb or closes it."], "caution": "The crystal's structure or ground state is in some doubt; see the notes after the results.", "structure": {"cell": {"a": 7.566}, "sites": [["Yb", "4a", 0, 0, 0], ["Pt", "16e", 0.6247, 0.6247, 0.6247], ["Hg", "4c", 0.25, 0.25, 0.25]], "relaxed_in": "r²SCAN", "starting_structure": "a calculated one from the Open Quantum Materials Database"}, "values": {"unscreened_plasma_energy_of_free_electrons_eV": 4.4, "lowest_plasmon_eV": null, "interband_onset_eV": null, "reflectance_percent": {"450 nm": 53, "550 nm": 56, "633 nm": 52, "650 nm": 52}, "permittivity_at_633_nm": {"ε1": 4.0, "ε2": 22}, "dip_in_reflectance": {"wavelength_nm": 700, "reflectance_percent": 50}, "interband_ε2": {"0.5 eV": 57, "0.75 eV": 51, "1 eV": 43, "1.25 eV": 26, "1.5 eV": 20, "2 eV": 22, "3 eV": 18, "5 eV": 7.1}, "colour_CIELAB": {"L*": 79, "a*": -4, "b*": 0, "C*": 4}, "sunlight_absorbed_by_an_opaque_piece_percent": 40, "daylight_through_a_10_nm_film_percent": 19, "absorption_of_a_small_sphere_in_water_um2_per_um3": {"400 to 700 nm": 13, "700 to 1350 nm": 5.8}, "mean_interband_ε2_from_800_to_2500_nm": 37}, "ground_state": {"method": "r²SCAN", "program": "dft", "energy_above_hull_meV_per_atom": 0, "magnetic_order": "ferromagnetic"}, "notes_on_the_results": {"notes": ["The mean ε₁ first rises through zero at 1.67 eV, but with an ε₂ of 18 that is too damped to count as a plasmon. The mean ε has no plasmon up to 24 eV.", "Up to 8 eV, the mean ε₂ of the transitions between bands has local peaks of 24 at 2.2 eV and 6.4 at 7.2 eV. It is already over 1 at 0.3 eV, the lowest energy that is looked at, so no onset is given.", "The absorption of a small sphere of it in water has no strong, clear peak between 0.5 and 5 eV, but rises to 68 μm² per μm³ by 5 eV. The sphere's plasmon needs ε₁ near −3.5 and a small ε₂.", "The remaining notes are on the crystal's structure and ground state.", "DFT often gives a metal weak moments that the real one lacks, so this one's may not be real.", "Spin–orbit coupling takes the ground state's density of states at the Fermi level from 1.10 to 1.59 per eV per atom. So large a change may come from a sharp peak, and is then unreliable.", "Spin–orbit coupling takes the ground state's largest spin moment from 0.43 to 0.24 μB."]}, "run_times": {"this_property": ["r²SCAN single point with independent-particle optics (6 atoms, 9×9×9 k-mesh, 58 empty bands, k·p interpolation between the k-points, spin-polarised): 6.8 min on 4 vCPUs (AMD EPYC)."]}}